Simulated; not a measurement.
{"formula": "Ba4HfAs4", "space_group": "P4_2/nmc", "property": "phonon spectrum", "method": {"name": "harmonic phonons by finite displacements in r²SCAN+rVV10", "program": "The DFT code for the forces and phonopy 4.13 for the interpolation, with our own scripts for the force constants and sums", "known_error": "In our tests of r²SCAN on insulators without moments, the highest optical frequency at Γ, without any longitudinal shift, was typically 1.3% from the measured one (91 crystals) and the entropy at 298 K 1.2% (62), with nine in ten within about 6 and 4%, but one soft polar mode was 30% too low."}, "notes": ["The force constants are from frozen waves at 6 distinct wavevectors, on a superlattice that is at least 14 Å across.", "The LO–TO splitting is from Born charges and ε∞ found by perturbation theory with r²SCAN.", "The optical frequencies at Γ are without the shift of the longitudinal modes.", "The sums over the modes are given whether or not the crystal survives to each temperature, and leave out anharmonicity and thermal expansion.", "An instability between the calculated wavevectors could be missed, as could a weak one to a uniform strain.", "The Debye temperature is that of a Debye spectrum with the same mean frequency, and can lie far from the usual one, which rests on the sound waves.", "The dispersion's lines are in the reciprocal axes of the conventional cell, and run from Γ up to the wave that doubles the primitive cell. A point with * is interpolated, which is least sure for the lowest branches, and can make a real mode imaginary. At ζ = 0 the longitudinal modes have their shift for that direction.", "The values leave out spin–orbit coupling."], "caution": "The crystal's structure or ground state is in some doubt; see the notes after the results.", "values": {"has_imaginary_modes": false, "highest_frequency_cm-1": 242, "optical_frequencies_at_gamma_cm-1": [37, 49, 49, 53, 54, 54, 54, 60, 64, 64, 67, 67, 67, 74, 79, 85, 85, 85, 90, 90, 92, 92, 96, 96, 97, 99, 99, 101, 101, 103, 106, 106, 108, 113, 115, 115, 115, 119, 122, 123, 126, 126, 127, 219, 220, 220, 221, 221, 221, 223, 228], "highest_longitudinal_frequency_at_gamma_cm-1": 242, "frequencies_at_zone_boundary_cm-1": {"M": [28, 28, 31, 31, 48, 48, 48, 48, 62, 62, 63, 63, 66, 66, 75, 75, 76, 76, 76, 76, 86, 86, 89, 89, 95, 95, 95, 95, 97, 97, 106, 106, 107, 107, 111, 111, 117, 117, 117, 117, 121, 121, 122, 122, 132, 132, 217, 217, 218, 218, 222, 222, 237, 237], "X": [30, 30, 39, 39, 46, 46, 55, 55, 57, 57, 60, 60, 62, 62, 68, 68, 72, 72, 82, 82, 85, 85, 92, 92, 94, 94, 98, 98, 100, 100, 103, 103, 105, 105, 110, 110, 116, 116, 118, 118, 122, 122, 122, 122, 133, 133, 218, 218, 220, 220, 222, 222, 236, 236], "Z": [31, 31, 34, 34, 45, 45, 45, 45, 46, 46, 57, 57, 69, 69, 70, 70, 73, 73, 76, 76, 78, 78, 97, 97, 97, 97, 100, 100, 102, 102, 104, 104, 110, 110, 118, 118, 119, 119, 123, 123, 124, 124, 130, 130, 135, 135, 218, 218, 220, 220, 222, 222, 231, 231], "R": [32, 32, 39, 39, 44, 44, 46, 46, 55, 55, 61, 61, 64, 64, 70, 70, 73, 73, 77, 77, 85, 85, 89, 89, 97, 97, 100, 100, 103, 103, 107, 107, 108, 108, 116, 116, 117, 117, 120, 120, 126, 126, 130, 130, 134, 134, 218, 218, 221, 221, 223, 223, 230, 230], "A": [42, 42, 42, 42, 45, 45, 49, 49, 57, 57, 57, 57, 64, 64, 64, 64, 74, 74, 74, 74, 84, 84, 93, 93, 99, 99, 104, 104, 104, 104, 105, 105, 111, 111, 111, 111, 118, 118, 122, 122, 127, 127, 127, 127, 130, 130, 220, 220, 224, 224, 224, 224, 224, 224]}, "dispersion_cm-1": {"(ζ, 0, 0)": {"ζ = 0": [0, 0, 0, 37, 49, 49, 53, 54, 54, 54, 60, 64, 67, 67, 67, 70, 74, 79, 85, 85, 85, 90, 90, 92, 92, 96, 97, 99, 99, 101, 101, 103, 103, 106, 106, 108, 113, 115, 115, 119, 122, 123, 126, 126, 127, 137, 219, 220, 221, 221, 221, 223, 228, 240], "ζ = 1/4*": [15, 21, 29, 40, 46, 50, 52, 53, 56, 57, 57, 63, 63, 65, 67, 72, 76, 78, 80, 80, 84, 90, 90, 94, 95, 95, 96, 97, 99, 101, 102, 102, 103, 106, 109, 110, 115, 116, 116, 119, 121, 121, 125, 126, 129, 136, 219, 219, 220, 221, 221, 223, 231, 239], "ζ = 1/2": [30, 30, 39, 39, 46, 46, 55, 55, 57, 57, 60, 60, 62, 62, 68, 68, 72, 72, 82, 82, 85, 85, 92, 92, 94, 94, 98, 98, 100, 100, 103, 103, 105, 105, 110, 110, 116, 116, 118, 118, 122, 122, 122, 122, 133, 133, 218, 218, 220, 220, 222, 222, 236, 236]}, "(ζ, ζ, 0)": {"ζ = 0": [0, 0, 0, 37, 49, 49, 53, 54, 54, 54, 60, 64, 67, 67, 67, 70, 74, 79, 85, 85, 85, 90, 90, 92, 92, 96, 97, 99, 99, 101, 101, 103, 103, 106, 106, 108, 113, 115, 115, 119, 122, 123, 126, 126, 127, 137, 219, 220, 221, 221, 221, 223, 228, 240], "ζ = 1/4*": [18, 20, 39, 45, 47, 48, 48, 52, 56, 58, 60, 60, 61, 63, 70, 74, 76, 80, 80, 80, 80, 88, 92, 94, 94, 96, 97, 97, 97, 100, 102, 105, 106, 107, 109, 110, 114, 116, 118, 119, 120, 121, 123, 125, 130, 135, 218, 219, 219, 219, 220, 223, 233, 239], "ζ = 1/2": [28, 28, 31, 31, 48, 48, 48, 48, 62, 62, 63, 63, 66, 66, 75, 75, 76, 76, 76, 76, 86, 86, 89, 89, 95, 95, 95, 95, 97, 97, 106, 106, 107, 107, 111, 111, 117, 117, 117, 117, 121, 121, 122, 122, 132, 132, 217, 217, 218, 218, 222, 222, 237, 237]}, "(0, 0, ζ)": {"ζ = 0": [0, 0, 0, 37, 49, 49, 53, 54, 54, 54, 60, 64, 64, 67, 67, 67, 74, 79, 85, 85, 88, 90, 90, 92, 92, 96, 96, 97, 99, 99, 101, 101, 103, 106, 108, 113, 115, 115, 115, 119, 122, 123, 126, 126, 126, 145, 219, 220, 220, 221, 221, 221, 223, 242], "ζ = 1/4*": [20, 20, 36, 40, 41, 41, 50, 50, 51, 54, 54, 54, 63, 68, 71, 71, 71, 76, 79, 80, 80, 90, 92, 96, 96, 99, 100, 100, 101, 101, 102, 102, 108, 108, 111, 117, 118, 118, 118, 120, 121, 126, 128, 128, 128, 143, 219, 219, 220, 221, 221, 222, 225, 239], "ζ = 1/2": [31, 31, 34, 34, 45, 45, 45, 45, 46, 46, 57, 57, 69, 69, 70, 70, 73, 73, 76, 76, 78, 78, 97, 97, 97, 97, 100, 100, 102, 102, 104, 104, 110, 110, 118, 118, 119, 119, 123, 123, 124, 124, 130, 130, 135, 135, 218, 218, 220, 220, 222, 222, 231, 231]}}, "density_of_states": {"bin_width_cm-1": 20, "percent_of_modes": [0, 6, 13, 16, 14, 22, 12, 0, 0, 0, 6, 9, 0]}, "mean_frequency_cm-1": 106, "mean_frequency_by_element_cm-1": {"Ba": 78, "Hf": 130, "As": 129}, "debye_temperature_of_the_mean_frequency_K": 204, "widest_gap_cm-1": 72, "branch_groups": [{"branches": 46, "range_cm-1": [0, 145], "kinetic_energy_percent": {"Ba": 52, "As": 40}}, {"branches": 8, "range_cm-1": [217, 242], "kinetic_energy_percent": {"As": 73, "Hf": 26}}], "zero_point_energy_meV_per_atom": 19.8, "vibrational_free_energy_meV_per_atom": {"50 K": 18, "100 K": 11, "200 K": -19, "298 K": -61, "600 K": -232, "1000 K": -520}, "vibrational_entropy_J_per_K_mol_atoms": {"50 K": 8.6, "100 K": 20.4, "200 K": 35.8, "298 K": 45.3, "600 K": 62.5, "1000 K": 75.2}, "isochoric_heat_capacity_J_per_K_mol_atoms": {"50 K": 13.3, "100 K": 20.2, "200 K": 23.5, "298 K": 24.3, "600 K": 24.8, "1000 K": 24.9}, "isochoric_specific_heat_at_298_K_J_per_g_K": 0.213, "mean_on_site_force_constant_N_per_m": {"Ba": 56, "Hf": 232, "As": 89}, "rms_displacement_along_one_axis_at_298_K_Å": {"Ba": 0.123, "Hf": 0.095, "As": 0.12}, "rms_displacement_along_one_axis_at_0_K_Å": {"Ba": 0.043, "Hf": 0.033, "As": 0.048}, "rms_displacement_by_axis_at_298_K_Å": {"Ba": {"c": 0.13, "perpendicular to c": 0.12}, "Hf": {"c": 0.093, "perpendicular to c": 0.097}, "As": {"c": 0.13, "perpendicular to c": 0.115}}}, "structure": {"origin_choice": 2, "cell": {"a": 9.409, "c": 7.109}, "sites": [["Ba", "8g", 0.25, 0.0255, 0.584], ["Hf", "2a", 0.75, 0.25, 0.75], ["As", "8g", 0.25, 0.5238, 0.0458]], "relaxed_in": "r²SCAN+rVV10", "starting_structure": "a calculated one from the Alexandria database"}, "ground_state": {"method": "r²SCAN+rVV10", "program": "dft", "energy_above_hull_meV_per_atom": 21, "magnetic_order": "none"}, "notes_on_the_results": {"notes": ["The zone's boundary is listed only where a wave doubles the cell. The softest mode there has 47% of its kinetic energy on Ba, 37% on As and 17% on Hf. As moves furthest.", "The remaining notes are on the crystal's structure and ground state.", "The crystal lies 21 meV per atom above another structure of this formula, one built by analogy with a form of Ba₄TiAs₄, in space group P-43n.", "At its size, the gap in r²SCAN+rVV10 is typically 20 to 40% too narrow, by our tests, and can be under half the real one."]}, "run_times": {"this_property": ["r²SCAN+rVV10 single point (18 atoms, 64 k-points): 27 s on 4 vCPUs (Intel Xeon).", "r²SCAN+rVV10 single point, 39 runs: from 26 s (18 atoms, 64 k-points) to 75 s (36 atoms, 32 k-points) on 16 vCPUs (AMD EPYC), summing to 34 min.", "r²SCAN DFPT permittivity and Born charges with their ground state (18 atoms, 54 k-points, further k-points of its own for the field's response): 41 s on 16 vCPUs (AMD EPYC).", "phonopy, phonon spectrum and thermal properties from given force constants (18 atoms): 2 s on 4 vCPUs (AMD EPYC).", "phonopy, phonon density of states from given force constants (18 atoms): 2 s on 4 vCPUs (AMD EPYC).", "phonopy, phonon dispersion from given force constants (18 atoms): 1 s on 4 vCPUs (AMD EPYC).", "Together these used 9.3 vCPU-hours."]}}